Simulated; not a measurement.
{"formula": "Sr3Ag8Al3", "space_group": "C2/m", "property": "orbital make-up of the electronic states", "method": {"name": "r²SCAN, with Löwdin's projections of the states", "program": "our DFT code", "known_error": "In our tests on 61 crystals, our DFT code and VASP agreed within 0.05 eV on a centre and 1 point on a share nine times in ten, but another choice of orbitals often changes a share by 10 to 60% of itself, and typically moves a centre by 0.1 eV, or by 0.3 for an early metal's d and 0.7 for a metal's p."}, "notes": ["Our DFT code projects the states on free atoms' orbitals, made orthogonal by Löwdin's method, and our own script averages over energy, so counts and shares are approximate.", "A shell's centre is the mean energy of the middle 80% of its filled states, over all its element's atoms, and its marks are the means around their 10% and 90% points. Its count includes its share of the bonds, so a formally empty shell has one too.", "Energies are from the Fermi level, and states are counted down to −12 eV, or −17 for Al 3p. A shell may have gaps between its marks, so its centre is a mean and needn't be a level. Weight in a distant band can pull a mark far out, and the centre too.", "Densities of states are of both spins, and are converged to about 5%, except beside narrow peaks and in dips. Those at the Fermi level are averaged over about 0.1 eV, so beside a steep edge they take in its tail.", "The rest of the states lies in shells that aren't named, such as most elements' outer s, or in no orbital, as between the atoms. Most metals' empty p shells aren't projected on, so their neighbours' counts and shares take in part of that weight.", "The empty d shell of Sr is projected on for the shares, and not for the counts.", "The d shell of Sr is wide enough to take in part of the neighbours' states, so its weight at the Fermi level can be too high."], "structure": {"cell": {"a": 16.712, "b": 4.606, "c": 9.458, "beta": 121.08}, "sites": [["Sr", "2a", 0, 0, 0], ["Sr", "4i", 0.2975, 0, 0.3355], ["Ag", "4i", 0.1097, 0, 0.3834], ["Ag", "4i", 0.132, 0, 0.8314], ["Ag", "4i", 0.3548, 0, 0.7473], ["Ag", "4i", 0.4869, 0, 0.3089], ["Al", "2c", 0, 0, 0.5], ["Al", "4i", 0.3186, 0, 0.9943]], "relaxed_in": "r²SCAN", "starting_structure": "a calculated one from the Alexandria database"}, "values": {"filled_shells": {"Ag 4d": {"electrons_per_atom": 9.8, "centre_eV": -5.15, "lower_mark_eV": -6.0, "upper_mark_eV": -4.2}, "Al 3p": {"electrons_per_atom": 2.8, "centre_eV": -2.43, "lower_mark_eV": -5.8, "upper_mark_eV": -0.3}}, "states_at_the_fermi_level_per_eV_per_atom": 0.42, "mean_states_per_eV_per_atom_in_ranges_from_the_fermi_level": {"−1.5 to 0 eV": 0.37, "−0.3 to 0 eV": 0.42, "0 to 0.3 eV": 0.42, "0 to 1.5 eV": 0.38}, "shares_at_the_fermi_level_percent": {"Al 3p": 35, "Sr 4d": 28, "Ag 4d": 6, "the rest": 30}, "states_at_the_fermi_level_per_eV_per_atom_of_its_element": {"Sr 4d": 0.56, "Ag 4d": 0.047, "Al 3p": 0.68}}, "ground_state": {"method": "r²SCAN", "program": "our DFT code", "energy_above_hull_meV_per_atom": 58, "magnetic_order": "none"}, "notes_on_the_results": {"notes": ["Within 1.5 eV of the Fermi level the density of states, per eV and atom and averaged over about 0.1 eV, is highest (0.44) at the upper end of that range. Within 1.5 eV of the Fermi level it is lowest (0.27) at the lower end of that range."]}, "run_times": {"this_property": ["Our DFT code, r²SCAN single point with density of states, 2 runs (14 atoms, 9×9×9 k-mesh, 16×16×16 k-mesh for the density of states): 3.8 to 7.3 min each on 16 vCPUs (Intel Xeon).", "Of these, the runs added for the analysis of the shells (methods run: r²SCAN) used 61 vCPU-minutes.", "Of these, the runs added for the analysis of the Fermi level (methods run: r²SCAN) used 2.0 vCPU-hours.", "A calculation may also rest on runs that weren't added for it."]}}